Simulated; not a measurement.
{"formula": "Ir", "space_group": "Fm-3m", "property": "relaxed structure and ground state", "method": {"name": "r²SCAN0", "program": "dft", "in_general": "The crystal is relaxed with density functional theory in a plane-wave PAW code, using r²SCAN0, a hybrid of r²SCAN with a quarter of exact exchange, with spin. DFT starts from a learned potential's guess (PET-MAD or PET-OMat) where that lies near the starting structure, and from the starting structure too where the guess goes far. A few collinear magnetic orders are tried wherever a moment survives, and the relaxation keeps the starting symmetry unless such an order lowers it. All this is at 0 K, for perfectly ordered crystals, without zero-point energy, spin–orbit coupling, a Hubbard U or long-range dispersion forces. Here r²SCAN relaxes each crystal first and searches its magnetic orders. r²SCAN0 then relaxes it again on a coarser k-mesh, and its energy is corrected to the usual mesh by the change that r²SCAN shows between the two. In HSE06, where we tested it, that leaves an error of about 2 meV per atom in an insulator, and up to 20 in a metal. Where both functionals give a crystal no moments and a gap of over 0.15 eV, and r²SCAN shows that the coarser mesh displaces its structure, that is corrected in the same way."}, "notes": ["r²SCAN0 began from r²SCAN's result, and ran on a coarser k-mesh. Its energy is corrected to the usual mesh by the change that r²SCAN shows between the two, which in a metal leaves it uncertain by 5 to 20 meV per atom."], "values": {"volume_Å3_per_atom": 13.84, "density_g_per_cm3": 23.06, "formation_energy_eV_per_atom": 0.0, "band_gap_eV": 0.0, "magnetic_order": "none"}, "structure": {"cell": {"a": 3.811}, "sites": [["Ir", "4a", 0, 0, 0]], "relaxed_in": "r²SCAN0", "starting_structure": "a measured one from the Crystallography Open Database", "before_relaxation": {"space_group": "Fm-3m", "cell": {"a": 3.839}, "sites": [["Ir", "4a", 0, 0, 0]]}}, "measured": ["Measured at an unlisted temperature: a = 3.839 Å (Wyckoff, Crystal Structures, volume 1, 1963; COD 9008470). The relaxed volume is 2.2% smaller."], "notes_on_the_results": {"notes": ["Relaxed Ir: space group Fm-3m, 1 atom in the primitive cell, 13.84 Å³ per atom, 23.06 g/cm³", "Neighbours: Ir has 12 Ir at 2.70 Å [cuboctahedron].", "Formation energy: 0.000 eV per atom, from fcc Ir (space group Fm-3m).", "Magnetism: no moments. No lower state with moments came from a search in r²SCAN, or from a start with high spins in r²SCAN0.", "r²SCAN had relaxed the crystal to 14.20 Å³ per atom.", "Band gap (r²SCAN0): none, so it is a metal."]}, "run_times": {"this_calculation": ["r²SCAN single point, 7 runs: from 1 s (1 atom, 16×16×16 k-mesh, light settings) to 9 s (2 atoms, 2,048 k-points, spin-polarised, light settings) on 4 vCPUs (AMD EPYC), summing to 23 s.", "r²SCAN relaxation, 2 runs (1 atom): 4 s (18×18×18 k-mesh, 5 steps) and 6 s (24×24×24 k-mesh, 4 steps) on 4 vCPUs (AMD EPYC).", "r²SCAN0 single point, 3 runs (1 atom, 14×14×14 k-mesh): from 24 s to 44 s (spin-polarised) on 16 vCPUs (AMD EPYC), summing to 1.8 min.", "r²SCAN0 relaxation (1 atom, 14×14×14 k-mesh, 5 steps): 82 s on 16 vCPUs (AMD EPYC).", "Together these used 53 vCPU-minutes."]}}